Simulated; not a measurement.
{"formula": "La5AlGe2", "space_group": "I4/mcm", "property": "Bader charges", "method": {"name": "r²SCAN, with Bader's analysis of the density", "program": "our DFT code", "known_error": "In our tests on over 100 crystals, our DFT code's and VASP's mean charges of an element differed by 0.01 e in the median, and by about 0.3 e at most, in perchlorates, where our DFT code's match a calculation with all the electrons."}, "notes": ["Sites are numbered by element in the order of the structure's list, and are given only where an element's atoms differ by 0.05 e or more.", "A Bader charge is not an oxidation state: in a salt it's usually smaller, and in an alloy it also counts how the atoms share the space.", "Our own script averages the atoms' charges, and gives any maximum of the density on a bond between two like atoms of a non-metal or metalloid to those atoms.", "Electrons between the atoms, as in an electride, count as an atom's unless the density has a maximum there."], "caution": "The crystal's structure or ground state is in some doubt; see the notes after the results.", "structure": {"cell": {"a": 8.179, "c": 14.369}, "sites": [["La", "4c", 0, 0, 0], ["La", "16l", 0.1766, 0.6766, 0.1449], ["Al", "4a", 0, 0, 0.25], ["Ge", "8h", 0.3792, 0.8792, 0]], "relaxed_in": "r²SCAN", "starting_structure": "a calculated one from the Alexandria database"}, "values": {"mean_charges_e": {"La": 1.03, "Al": -1.88, "Ge": -1.64}, "charges_of_unlike_sites_e": {"La1": 1.12, "La2": 1.01}, "mean_basin_volumes_Å3": {"La": 28.1, "Al": 38.2, "Ge": 30.9}}, "ground_state": {"method": "r²SCAN", "program": "our DFT code", "energy_above_hull_meV_per_atom": 48, "magnetic_order": "ferromagnetic", "kind_of_order_is_decided_in_this_method": false}, "notes_on_the_results": {"notes": ["The remaining notes are on the crystal's structure and ground state.", "The magnetic order is undecided, since a rougher run with opposed spins, which are slight within the atomic spheres, ended near or below parallel spins and wasn't followed up. DFT often gives a metal weak moments that the real one lacks, so this one's may not be real."]}, "run_times": {"this_property": ["Our DFT code, r²SCAN single point with Bader charges, 2 runs (16 atoms, 200 k-points, spin-polarised): 65 s to 1.7 min each on 16 vCPUs (AMD EPYC)."]}}